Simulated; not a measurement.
{"formula": "C16H24CdN8O8", "space_group": "P-1", "property": "relaxed structure and formation energy", "method": {"name": "r²SCAN+rVV10", "program": "dft", "known_error": "On molecular and organic crystals with hydrogen in our tests, none with a Hubbard U, it put 14 formation energies 0.1 eV per atom below their measured enthalpies, and made volumes 5% too small, on average. Its competing phases and elements may have used any of our builds. Put on one zero, their energies agreed within 0.13 meV per atom in nine of ten, but about one magnetic run in fifty ended in another state."}, "notes": ["The hull is built from a list of measured and predicted phases of these elements, in the same method. Most of those were relaxed by a learned potential and then loosely by DFT, which in a few left the potential's cell as it was.", "The formation energy leaves out zero-point energy, which matters with so much hydrogen, and in our tests those of compounds rich in N–H bonds lay 0.06 to 0.19 eV per atom below their measured enthalpies.", "The cohesive energy is relative to free atoms, and not to free molecules.", "An organic compound can lie far above the hull and still keep, since its bonds change only over high barriers.", "The groups are judged by their atoms' distances, and leave out bonds to metals.", "A label such as C1 counts that element's sites, in the structure's order.", "The formation energy is relative to hcp Cd, graphite, O₂ molecules, N₂ molecules and H₂ molecules.", "Our list of phases has no other structure of this formula, so none was compared.", "In a crystal of molecules, the gap in r²SCAN+rVV10 was typically 35 to 45% narrower than by G₀W₀ in our tests."], "values": {"formation_energy_eV_per_atom": -0.433, "energy_above_hull_meV_per_atom": 132, "cohesive_energy_eV_per_atom": 4.68, "band_gap_eV": 3.22, "gap_is_direct": false, "least_direct_gap_eV": 3.31, "density_g_per_cm3": 1.82, "volume_Å3_per_atom": 9.12, "magnetic_order": "none", "covalent_groups_of_non_metals_per_formula_unit": {"C6H6N4": 2, "C4H4O4": 1, "H2O": 4}, "dimensions_of_bonding": 0, "is_polar": false, "nearest_neighbours_Å": {"O–H": 0.98, "N–H": 1.04, "C–H": 1.08, "C–O": 1.25, "C–N": 1.33, "Cd–N": 2.32}, "neighbours": {"Cd": "4 N (2 at 2.32 and 2 at 2.34 Å) and 2 O at 2.38 Å [CdN₄O₂ octahedron, angles 75 to 105°]", "C1, C2, C6 and C8": "1 H at 1.08 Å, 1 N at 1.37 Å and 1 C at 1.37 Å (N–C–C 106 to 109°)", "C3": "2 H at 1.09 Å (106° apart) and 2 C at 1.50 and 1.51 Å (C–C–C 115°)", "C4 and C7": "2 N at 1.33 to 1.35 Å and 1 C at 1.44 Å", "C5": "2 O at 1.25 and 1.28 Å (124° apart) and 1 C at 1.51 Å", "O1": "2 H at 0.98 Å (106° apart) and 1 Cd at 2.38 Å", "O2 and O3": "1 C at 1.25 to 1.28 Å", "O4": "2 H at 0.98 Å (104° apart)", "N1 and N3": "2 C at 1.33 to 1.37 Å (106° apart) and 1 Cd at 2.32 to 2.34 Å", "N2 and N4": "1 H at 1.04 to 1.05 Å and 2 C at 1.35 to 1.37 Å (C–N–C 107°)", "H1, H6, H10 and H12": "1 O at 0.98 Å, facing 1 O at 1.80 to 1.84 Å (O–H···O 170 to 179°)", "H2, H3, H4, H5, H7 and H11": "1 C at 1.08 to 1.09 Å", "H8": "1 N at 1.04 Å, facing 1 O at 1.77 Å (N–H···O 174°)", "H9": "1 N at 1.05 Å, facing 1 O at 1.62 Å (N–H···O 166°)"}, "lowest_mixture_of_other_formulas": [{"formula": "NH4CH2O2N", "space_group": "Ibam", "share_of_atoms": 0.675, "formation_energy_eV_per_atom": -0.731, "structure_is_from": "the Materials Project"}, {"formula": "C", "share_of_atoms": 0.219}, {"formula": "NH3", "space_group": "P2_13", "share_of_atoms": 0.07, "formation_energy_eV_per_atom": -0.365, "structure_is_from": "the Materials Project"}, {"formula": "CdO", "space_group": "Fm-3m", "share_of_atoms": 0.035, "formation_energy_eV_per_atom": -1.313, "structure_is_from": "the Materials Project"}], "energy_above_that_mixture_meV_per_atom": 132}, "structure": {"cell": {"a": 7.541, "b": 7.726, "c": 9.689, "alpha": 93.63, "beta": 95.97, "gamma": 111.38}, "sites": [["Cd", "1a", 0, 0, 0], ["C", "2i", 0.0319, 0.6882, 0.7295], ["C", "2i", 0.1043, 0.4654, 0.3495], ["C", "2i", 0.1024, 0.0273, 0.486], ["C", "2i", 0.2422, 0.347, 0.2027], ["C", "2i", 0.2473, 0.1921, 0.5808], ["C", "2i", 0.3582, 0.6612, 0.9662], ["C", "2i", 0.3791, 0.3164, 0.1217], ["C", "2i", 0.4882, 0.1946, 0.9602], ["O", "2i", 0.0958, 0.8237, 0.1644], ["O", "2i", 0.1961, 0.2809, 0.6707], ["O", "2i", 0.422, 0.2319, 0.5609], ["O", "2i", 0.4558, 0.0337, 0.322], ["N", "2i", 0.0556, 0.2387, 0.1787], ["N", "2i", 0.2764, 0.4849, 0.3059], ["N", "2i", 0.3249, 0.1818, 0.0156], ["N", "2i", 0.4297, 0.5854, 0.8641], ["H", "2i", 0.0039, 0.7881, 0.2318], ["H", "2i", 0.0937, 0.564, 0.4287], ["H", "2i", 0.1151, 0.063, 0.3791], ["H", "2i", 0.1499, 0.9099, 0.4937], ["H", "2i", 0.1848, 0.7497, 0.7264], ["H", "2i", 0.2208, 0.8982, 0.2193], ["H", "2i", 0.2078, 0.6084, 0.9779], ["H", "2i", 0.3511, 0.4724, 0.7909], ["H", "2i", 0.4076, 0.5901, 0.3489], ["H", "2i", 0.4465, 0.1139, 0.4014], ["H", "2i", 0.4862, 0.0989, 0.8737], ["H", "2i", 0.4975, 0.9413, 0.3649]], "relaxed_in": "r²SCAN+rVV10", "before_relaxation": {"source": "a measured one from the Crystallography Open Database", "space_group": "P-1", "cell": {"a": 7.645, "b": 7.915, "c": 9.904, "alpha": 95.08, "beta": 95.42, "gamma": 112.68}, "sites": [["Cd", "1a", 0, 0, 0], ["C", "2i", 0.0329, 0.6931, 0.7333], ["C", "2i", 0.1004, 0.4618, 0.3446], ["C", "2i", 0.101, 0.0266, 0.4889], ["C", "2i", 0.2406, 0.3477, 0.2019], ["C", "2i", 0.2489, 0.1898, 0.5852], ["C", "2i", 0.3603, 0.6571, 0.9638], ["C", "2i", 0.3784, 0.3181, 0.1221], ["C", "2i", 0.4866, 0.1968, 0.9643], ["O", "2i", 0.0886, 0.8277, 0.159], ["O", "2i", 0.1976, 0.2782, 0.6718], ["O", "2i", 0.4213, 0.2255, 0.5685], ["O", "2i", 0.4561, 0.0356, 0.3206], ["N", "2i", 0.0559, 0.2352, 0.1766], ["N", "2i", 0.2739, 0.4858, 0.3028], ["N", "2i", 0.3233, 0.183, 0.0183], ["N", "2i", 0.4317, 0.581, 0.8631], ["H", "2i", 0.01, 0.795, 0.215], ["H", "2i", 0.085, 0.546, 0.414], ["H", "2i", 0.107, 0.066, 0.39], ["H", "2i", 0.143, 0.921, 0.491], ["H", "2i", 0.169, 0.752, 0.734], ["H", "2i", 0.192, 0.883, 0.2], ["H", "2i", 0.236, 0.612, 0.974], ["H", "2i", 0.369, 0.486, 0.794], ["H", "2i", 0.378, 0.575, 0.336], ["H", "2i", 0.453, 0.104, 0.385], ["H", "2i", 0.484, 0.116, 0.894], ["H", "2i", 0.491, 0.953, 0.352]]}}, "measured": ["Measured at 100 K: a = 7.645 Å, b = 7.915 Å, c = 9.904 Å, α = 95.08°, β = 95.42° and γ = 112.68° (Ghosh et al., Crystal Growth & Design, 2006; COD 4504704). The relaxed volume is 4.7% smaller. In the measured cell, the relaxed fractional coordinates put every atom but H within 0.10 Å of its measured place, and every H within 0.26 Å. A measured place of H is often rough, above all where it was found with X-rays, which hardly see H and put it too near the atom that it is bonded to."], "notes_on_the_results": {"notes": ["DFT reaches this structure both by itself and after a learned potential has taken the relaxation's first steps. No distortion of lower symmetry was looked for, except any that an order of spins or orbitals brings, so the crystal may be unstable against one.", "The strongest bonds, judged by their lengths, form separate CdC₁₂O₂N₈H₁₆, C₄H₄O₄ and H₂O groups, and the shortest contact between those is O–H at 1.62 Å. Between atoms other than H it is O–N at 2.65 Å.", "No moments survive from a start with parallel spins.", "The band gap is indirect, from the zone-boundary point k = (−0.5, 0.5, 0.5) to the zone-boundary point k = (0, 0.5, 0). The least direct gap lies at the zone-boundary point k = (0, 0.5, 0). Here k is in the reciprocal axes of the conventional cell."]}, "run_times": {"relaxation_and_ground_state": ["The learned potential PET-MAD, first guess at the structure, which DFT may not use (57 atoms): 42 s on 4 vCPUs (AMD EPYC).", "r²SCAN+rVV10 single point, 2 runs (57 atoms, 18 k-points, spin-polarised): 14 to 16 s each on 16 vCPUs (AMD EPYC).", "r²SCAN+rVV10 relaxation, 5 runs (57 atoms): from 13 s (18 k-points, 2 steps) to 38 s (18 k-points, 13 steps) on 16 vCPUs (AMD EPYC), summing to 1.9 min.", "r²SCAN+rVV10 single point with band energies, 2 runs (57 atoms, 18 k-points): 15 s (bands at 59 k-points) and 27 s (bands at 107 k-points) on 16 vCPUs (AMD EPYC).", "Together these used 53 vCPU-minutes."]}}